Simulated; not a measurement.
{"formula": "MgIn2TiO6", "space_group": "R3", "property": "band gap", "method": {"name": "HSE06, without phonons or spin–orbit coupling, but for the values that name the coupling", "program": "dft"}, "notes": ["HSE06's band edges were sought on its k-mesh, at points where the ground state's bands lie at or near their edges, and where its own levels pointed to a narrower gap. So a place that symmetry doesn't fix is usually taken from those bands, and is only rough.", "Coordinates of k are in the reciprocal axes of the conventional cell."], "values": {"band_gap_eV": 4.34, "gap_type": "indirect, but nearly direct", "valence_top_at": "near k = (0, 0, 0.43)", "conduction_bottom_at": "Γ", "least_direct_gap_eV": 4.36, "least_direct_gap_at": "Γ", "band_gap_with_spin_orbit_eV": 4.34}, "structure": {"cell": {"a": 5.292, "c": 14.084}, "sites": [["Mg", "3a", 0, 0, 0], ["In", "3a", 0, 0, 0.2188], ["In", "3a", 0, 0, 0.7144], ["Ti", "3a", 0, 0, 0.502], ["O", "9b", 0.0045, 0.3776, 0.772], ["O", "9b", 0.0237, 0.7215, 0.6011]], "relaxed_in": "r²SCAN", "starting_structure": "a calculated one from the Alexandria database"}, "ground_state": {"method": "r²SCAN", "program": "dft", "energy_above_hull_meV_per_atom": 54, "band_gap_eV": 3.35, "magnetic_order": "none"}, "notes_on_the_results": {"notes": ["At their nearest, the two edges' k-points lie 0.19 Å⁻¹ apart.", "Spin–orbit coupling doesn't change the gap in r²SCAN on this structure, and so is taken not to change HSE06's."], "on_the_method": {"known_error": "In our tests on 35 oxides of early transition metals to which it gave over 4 eV, HSE06's gap was always wider than the measured one, mostly an edge of absorption, by 1.0 eV on average."}}, "run_times": {"this_property": ["HSE06 single point with band energies (10 atoms, 4×4×4 k-mesh, bands at 2 k-points): 17 s on 16 vCPUs (AMD EPYC).", "r²SCAN+SOC single point with band energies (10 atoms, 98 k-points, with a search for the band edges over many further k-points): 16 s on 16 vCPUs (AMD EPYC).", "Together these used 8.8 vCPU-minutes.", "Of these, the runs added for a study of the band edges with spin–orbit coupling (methods run: r²SCAN+SOC) used 4.3 vCPU-minutes.", "A calculation may also rest on runs that weren't added for it."]}}